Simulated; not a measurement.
{"series": "Ions by the loss of O from M(O)H3, in the gas", "what_changes": "the central atom, M", "about": "These values are gathered from the members' own records, and the series may have further members that aren't given here. A pair of members is compared in the methods that have both. The methods disagree on it if two put it in opposite orders, each by more than any stated margin, and it's otherwise too close to tell if one is within that margin. Signs are counted likewise. A percentage is null where the mean size is within the margin. Agreement between methods doesn't show that they're right.", "quantities": [{"quantity": "the threshold at 0 K of dissociative attachment, with the electron on what is lost, in eV", "methods_and_checks": ["A threshold is the least energy that an electron has to bring for the parts at rest, with no barrier or resonance calculated, and a negative one means that the step gives out energy. Single points in PySCF, in a triple-zeta basis with diffuse functions (quadruple zeta for CCSD(T)), on ωB97X-D3(BJ) structures, with a shared spin–orbit shift and, unless the value is vertical, zero-point energy. A member may never have been made. Each ion has the lowest form that any start reached. Other isomers weren't searched for, and may lie lower. Thresholds of attachment aren't checked against measurements."], "members": [{"member": "e⁻ + V(O)H3 → VH3 + O⁻", "note": "ωB97M-V is 0.92 eV from CCSD(T) for this value, so the main value is unsure. CCSD(T) is unsure, since its triples move it by 1.21 eV for this value.", "ωB97M-V": 4.33, "PBE0-D3(BJ)": 4.48, "r²SCAN-D4": 5.1, "B2GP-PLYP-D3(BJ)": 5.45, "CCSD(T)": 5.25}, {"member": "e⁻ + Nb(O)H3 → NbH3 + O⁻", "note": "ωB97M-V is 0.49 eV from CCSD(T) for this value, so the main value is unsure. NbH3 keeps 1 imaginary mode, of up to 93i cm⁻¹, which pushing the atoms that way didn't remove.", "ωB97M-V": 6.3, "PBE0-D3(BJ)": 6.34, "r²SCAN-D4": 6.55, "B2GP-PLYP-D3(BJ)": 6.82, "CCSD(T)": 6.79}], "agreement": {"margin": 0.05, "all methods": {"on_each_member's_sign": {"agree": 2, "disagree": 0}, "on_each_pair's_order": {"agree": 1, "disagree": 0}}, "PBE0-D3(BJ) against ωB97M-V": {"on_each_member's_sign": {"agree": 2, "disagree": 0}, "on_each_pair's_order": {"agree": 1, "disagree": 0}, "mean_difference": 0.095, "mean_absolute_difference_as_percent_of_the_mean_size": 1.8, "mean_absolute_difference_in_changes_between_members_as_percent_of_their_mean_size": 5.6}, "r²SCAN-D4 against ωB97M-V": {"on_each_member's_sign": {"agree": 2, "disagree": 0}, "on_each_pair's_order": {"agree": 1, "disagree": 0}, "mean_difference": 0.51, "mean_absolute_difference_as_percent_of_the_mean_size": 9.6, "mean_absolute_difference_in_changes_between_members_as_percent_of_their_mean_size": 26.4}, "B2GP-PLYP-D3(BJ) against ωB97M-V": {"on_each_member's_sign": {"agree": 2, "disagree": 0}, "on_each_pair's_order": {"agree": 1, "disagree": 0}, "mean_difference": 0.82, "mean_absolute_difference_as_percent_of_the_mean_size": 15.4, "mean_absolute_difference_in_changes_between_members_as_percent_of_their_mean_size": 30.5}, "CCSD(T) against ωB97M-V": {"on_each_member's_sign": {"agree": 2, "disagree": 0}, "on_each_pair's_order": {"agree": 1, "disagree": 0}, "mean_difference": 0.705, "mean_absolute_difference_as_percent_of_the_mean_size": 13.3, "mean_absolute_difference_in_changes_between_members_as_percent_of_their_mean_size": 21.8}}}, {"quantity": "the threshold at 0 K of dissociative ionisation, in eV", "methods_and_checks": ["A threshold is the least energy that an electron has to bring for the parts at rest, with no barrier or resonance calculated, and a negative one means that the step gives out energy. Single points in PySCF, in a triple-zeta basis with diffuse functions (quadruple zeta for CCSD(T)), on ωB97X-D3(BJ) structures, with a shared spin–orbit shift and, unless the value is vertical, zero-point energy. A member may never have been made. Each ion has the lowest form that any start reached. Other isomers weren't searched for, and may lie lower. The check that follows covers only the members that are marked as within it. On 16 measured thresholds of dissociative ionisation (of halomethanes, three hydrides and three carbonyls), ωB97M-V is off by a mean of 0.25 eV (2.1%), which passes the limit of 3% that was set beforehand, as do its trends."], "members": [{"member": "e⁻ + V(O)H3 → VH3⁺ (rearranged) + O + 2 e⁻", "note": "VH3⁺ has 1 new H–H contact at a bonding distance (0.77 Å). So this value isn't comparable with an intact ion's. ωB97M-V is 0.89 eV from CCSD(T) for this value, so the main value is unsure. CCSD(T) is unsure, since its triples move it by 1.62 eV for this value.", "ωB97M-V": 12.67, "PBE0-D3(BJ)": 12.7, "r²SCAN-D4": 13.67, "B2GP-PLYP-D3(BJ)": 13.54, "CCSD(T)": 13.56}, {"member": "e⁻ + Nb(O)H3 → NbH3⁺ + O + 2 e⁻", "note": "ωB97M-V is 0.40 eV from CCSD(T) for this value, so the main value is unsure. CCSD(T) is unsure, since its triples move it by 0.69 eV for this value.", "ωB97M-V": 15.78, "PBE0-D3(BJ)": 15.77, "r²SCAN-D4": 16.16, "B2GP-PLYP-D3(BJ)": 16.2, "CCSD(T)": 16.17}], "agreement": {"margin": 0.05, "all methods": {"on_each_member's_sign": {"agree": 2, "disagree": 0}, "on_each_pair's_order": {"agree": 1, "disagree": 0}}, "PBE0-D3(BJ) against ωB97M-V": {"on_each_member's_sign": {"agree": 2, "disagree": 0}, "on_each_pair's_order": {"agree": 1, "disagree": 0}, "mean_difference": 0.01, "mean_absolute_difference_as_percent_of_the_mean_size": 0.1, "mean_absolute_difference_in_changes_between_members_as_percent_of_their_mean_size": 1.3}, "r²SCAN-D4 against ωB97M-V": {"on_each_member's_sign": {"agree": 2, "disagree": 0}, "on_each_pair's_order": {"agree": 1, "disagree": 0}, "mean_difference": 0.69, "mean_absolute_difference_as_percent_of_the_mean_size": 4.9, "mean_absolute_difference_in_changes_between_members_as_percent_of_their_mean_size": 19.9}, "B2GP-PLYP-D3(BJ) against ωB97M-V": {"on_each_member's_sign": {"agree": 2, "disagree": 0}, "on_each_pair's_order": {"agree": 1, "disagree": 0}, "mean_difference": 0.645, "mean_absolute_difference_as_percent_of_the_mean_size": 4.5, "mean_absolute_difference_in_changes_between_members_as_percent_of_their_mean_size": 14.5}, "CCSD(T) against ωB97M-V": {"on_each_member's_sign": {"agree": 2, "disagree": 0}, "on_each_pair's_order": {"agree": 1, "disagree": 0}, "mean_difference": 0.64, "mean_absolute_difference_as_percent_of_the_mean_size": 4.5, "mean_absolute_difference_in_changes_between_members_as_percent_of_their_mean_size": 16.1}}}, {"quantity": "the threshold at 0 K of dissociative attachment, with the electron on what remains, in eV", "methods_and_checks": ["A threshold is the least energy that an electron has to bring for the parts at rest, with no barrier or resonance calculated, and a negative one means that the step gives out energy. Single points in PySCF, in a triple-zeta basis with diffuse functions (quadruple zeta for CCSD(T)), on ωB97X-D3(BJ) structures, with a shared spin–orbit shift and, unless the value is vertical, zero-point energy. A member may never have been made. Each ion has the lowest form that any start reached. Other isomers weren't searched for, and may lie lower. Thresholds of attachment aren't checked against measurements."], "members": [{"member": "e⁻ + V(O)H3 → VH3⁻ + O", "note": "ωB97M-V is 0.89 eV from CCSD(T) for this value, so the main value is unsure. CCSD(T) is unsure, since its triples move it by 1.48 eV for this value.", "ωB97M-V": 4.27, "PBE0-D3(BJ)": 4.34, "r²SCAN-D4": 5.18, "B2GP-PLYP-D3(BJ)": 5.4, "CCSD(T)": 5.16}, {"member": "e⁻ + Nb(O)H3 → NbH3⁻ + O", "note": "ωB97M-V is 0.35 eV from CCSD(T) for this value, so the main value is unsure. CCSD(T) is unsure, since its triples move it by 0.66 eV for this value.", "ωB97M-V": 6.44, "PBE0-D3(BJ)": 6.32, "r²SCAN-D4": 6.59, "B2GP-PLYP-D3(BJ)": 6.92, "CCSD(T)": 6.8}], "agreement": {"margin": 0.05, "all methods": {"on_each_member's_sign": {"agree": 2, "disagree": 0}, "on_each_pair's_order": {"agree": 1, "disagree": 0}}, "PBE0-D3(BJ) against ωB97M-V": {"on_each_member's_sign": {"agree": 2, "disagree": 0}, "on_each_pair's_order": {"agree": 1, "disagree": 0}, "mean_difference": -0.025, "mean_absolute_difference_as_percent_of_the_mean_size": 1.8, "mean_absolute_difference_in_changes_between_members_as_percent_of_their_mean_size": 8.8}, "r²SCAN-D4 against ωB97M-V": {"on_each_member's_sign": {"agree": 2, "disagree": 0}, "on_each_pair's_order": {"agree": 1, "disagree": 0}, "mean_difference": 0.53, "mean_absolute_difference_as_percent_of_the_mean_size": 9.9, "mean_absolute_difference_in_changes_between_members_as_percent_of_their_mean_size": 35.0}, "B2GP-PLYP-D3(BJ) against ωB97M-V": {"on_each_member's_sign": {"agree": 2, "disagree": 0}, "on_each_pair's_order": {"agree": 1, "disagree": 0}, "mean_difference": 0.805, "mean_absolute_difference_as_percent_of_the_mean_size": 15.0, "mean_absolute_difference_in_changes_between_members_as_percent_of_their_mean_size": 30.0}, "CCSD(T) against ωB97M-V": {"on_each_member's_sign": {"agree": 2, "disagree": 0}, "on_each_pair's_order": {"agree": 1, "disagree": 0}, "mean_difference": 0.625, "mean_absolute_difference_as_percent_of_the_mean_size": 11.7, "mean_absolute_difference_in_changes_between_members_as_percent_of_their_mean_size": 24.4}}}]}